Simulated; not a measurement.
{"formula": "RbBH4", "space_group": "F-43m", "property": "the elastic constants, and the bulk, shear and Young's moduli", "method": {"name": "small strains, starting from the crystal as relaxed in r²SCAN", "program": "VASP 6.6.1", "run_in": "r²SCAN", "as_run": ["VASP strained the relaxed crystal, in r²SCAN."], "in_general": "The cell is strained slightly along each independent direction, its atoms are relaxed, and the elastic constants are read from the stresses, in the ground state's own method and magnetic order. The moduli are Hill's means for a dense polycrystal at 0 K. They say how a perfect crystal gives at first, and nothing of when it yields or breaks. Our DFT code, VASP or ABINIT gives the forces and stresses, and our own scripts fit the constants to them. Outside our DFT code they also relax the atoms, and they correct VASP's stress for its cutoff.", "caveats": ["At room temperature it is cubic, with its BH₄ ions oriented at random. This is an ordered cubic model, in which they all have the same orientation."]}, "notes": ["VASP strained the relaxed crystal, in r²SCAN."], "values": {"bulk_modulus_in_GPa": 14, "shear_modulus_in_GPa": 9, "Young's_modulus_in_GPa": 21}, "structure": {"cell": {"a": 6.941}, "sites": [["Rb", "4a", 0, 0, 0], ["B", "4b", 0.5, 0.5, 0.5], ["H", "16e", 0.3981, 0.3981, 0.3981]], "relaxed_in": "r²SCAN", "starting_structure": "a calculated one from the Materials Project"}, "notes_on_the_results": {"notes": ["Elastic constants in GPa (atoms relaxed under strains of about 1%): C₁₁ = 34.2, C₁₂ = 3.9, C₄₄ = 5.8.", "A polycrystal, by Hill's mean: bulk modulus 14.0 GPa, shear modulus 8.6 GPa, Young's modulus 21.4 GPa, Poisson's ratio 0.24."]}, "run_times": {"this_calculation": ["The learned potential PET-OMat, finite-difference Hessian to precondition DFT's relaxation, 2 runs (6 atoms): 8 s each on 4 vCPUs (Intel Xeon).", "VASP, r²SCAN relaxation in a fixed cell for the elastic constants, 2 runs (6 atoms, 6×6×6 k-mesh, 3 steps): 1.8 to 2.4 min each on 4 vCPUs (Intel Xeon).", "Together these used 18 vCPU-minutes."]}}